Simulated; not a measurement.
{"formula": "CsRe(PO4)2", "space_group": "P-3", "property": "electric field gradients and quadrupole couplings", "method": {"name": "r²SCAN", "program": "dft", "known_error": "In our tests on 74 crystals, none a known magnet or with a U, 83 quadrupole couplings lay typically 10% from the measured ones, but small ones can be far off, and in four salts with nearly degenerate d orbitals Fe's Mössbauer splittings were mostly 1.6 to 3 times too large."}, "notes": ["The gradients are for atoms at rest. Vzz is the tensor's principal value of largest size. A coupling is the size of eQVzz/h, for the isotope's tabulated quadrupole moment Q (Stone, IAEA, INDC(NDS)-0833, 2021). A site's number counts its element's sites in the structure's order. The gradients are calculated with harder PAW data than usual, which can change the gradients at elements other than Re by about a tenth.", "Spin–orbit coupling is left out, which can move the gradients at and beside Re. In our tests it moved some heavy elements' by next to nothing, and Bi's in Bi₂Se₃ by over half.", "The gradients are those of the magnetic state, whose order, uneven filling of the orbitals or slight distortion can give a site a gradient or an asymmetry that the structure's symmetry forbids. Where it makes a site's atoms differ, the largest is given. An NQR line leaves out the hyperfine field of that order, which would split it.", "The remaining notes are on the crystal's structure and ground state.", "The magnetic orders were compared without spin–orbit coupling, which is strong on Re, and can change which is lowest.", "r²SCAN can choose the wrong magnetic order, or give one to a crystal that really has none."], "caution": "The crystal's structure or ground state is in some doubt; see the notes after the results.", "structure": {"cell": {"a": 4.88, "c": 9.211}, "sites": [["Cs", "1a", 0, 0, 0], ["Re", "1b", 0, 0, 0.5], ["P", "2d", "1/3", "2/3", 0.3122], ["O", "2d", "1/3", "2/3", 0.1514], ["O", "6g", 0.0632, 0.3492, 0.3754]], "relaxed_in": "r²SCAN", "starting_structure": "a calculated one, made by putting other elements into a structure from the Materials Project or the Crystallography Open Database and relaxing it with the learned potential PET-OMat"}, "values": {"sites": {"Cs": {"Vzz_1e21_V_per_m2": 7.1, "asymmetry": 0.0, "isotope": "133Cs", "quadrupole_coupling_size_MHz": 0.589, "highest_NQR_line_MHz": 0.126}, "Re": {"Vzz_1e21_V_per_m2": 28.7, "asymmetry": 0.09, "Vzz_axis": "along c", "isotope": "187Re", "quadrupole_coupling_size_MHz": 1344, "highest_NQR_line_MHz": 403}, "P": {"Vzz_1e21_V_per_m2": -5.67, "asymmetry": 0.0}, "O1": {"Vzz_1e21_V_per_m2": 7.14, "asymmetry": 0.01, "isotope": "17O", "quadrupole_coupling_size_MHz": 4.42, "highest_NQR_line_MHz": 1.33}, "O2": {"Vzz_1e21_V_per_m2": 10.4, "asymmetry": 0.07, "isotope": "17O", "quadrupole_coupling_size_MHz": 6.43, "highest_NQR_line_MHz": 1.93}}}, "ground_state": {"method": "r²SCAN", "program": "dft", "energy_above_hull_meV_per_atom": 20, "magnetic_order": "antiferromagnetic", "kind_of_order_is_decided_in_this_method": false}, "notes_on_the_results": {"notes": ["By Löwdin's projections, Re's d orbitals hold 4.66 electrons, and dxy + dx²−y² − (dxz + dyz)/2 − dz² is +0.43, with z along the axis of Vzz. These counts move charge from anions to cations, so they compare only between sites with like neighbours, and to about 0.03 electron. A positive imbalance makes Vzz more positive, but uneven p orbitals, which aren't counted, often outweigh it.", "The remaining notes are on the crystal's structure and ground state.", "The magnetic order is undecided, since the lowest states are too close to rank with confidence.", "The gap depends on the order: in r²SCAN and on the same k-points, another state, with a net moment of 2.0 μB per formula unit, has no gap.", "Without a U, the gap in r²SCAN of a compound with moments on an open d shell can be several times too narrow."]}, "run_times": {"this_property": ["r²SCAN single point with electric field gradients (24 atoms, 288 k-points, spin-polarised, 800 eV cutoff): 4.6 min on 16 vCPUs (Intel Xeon).", "r²SCAN single point (24 atoms, 288 k-points, spin-polarised): 75 s on 16 vCPUs (AMD EPYC).", "Together these used 94 vCPU-minutes."]}}